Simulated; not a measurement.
{"formula": "MgCdTe2", "space_group": "P3m1", "property": "lattice thermal conductivity", "of": {"temperature_K": 600}, "method": {"name": "the phonons' Boltzmann equation with three-phonon, four-phonon and isotope scattering, and wave-like tunnelling between branches, on forces from r²SCAN+rVV10", "program": "The DFT code, phono3py 4.13 and FourPhonon 1.3, with our own scripts for the force constants", "known_error": "In our tests near 300 K, some in PBEsol, crystals that were too anharmonic for this method or had imaginary modes came out at 0.3 to 4 times the measured value."}, "notes": ["Mg and Cd are ordered here on sites with like surroundings, over which a real sample may mix them at random. The conductivity is the ordered model's. Scattering by disorder is left out, so the disordered alloy's may be several times lower, above all where it mixes unlike masses.", "An element's sites are numbered in the order in which the structure lists them.", "Wavevectors q are in the reciprocal axes of the conventional cell.", "The values leave out spin–orbit coupling.", "The remaining notes are on the crystal's structure and ground state.", "The gap in r²SCAN+rVV10 is typically 20 to 30% too narrow, by our tests.", "With spin–orbit coupling a gap in r²SCAN+rVV10 is usually too narrow, so it needn't be nearer the real one than the gap without."], "caution": "Some of these results are doubtful; see the notes after them.", "structure": {"cell": {"a": 4.584, "c": 7.483}, "sites": [["Mg", "1a", 0, 0, 0], ["Cd", "1b", "1/3", "2/3", 0.4951], ["Te", "1a", 0, 0, 0.6266], ["Te", "1b", "1/3", "2/3", 0.1175]], "relaxed_in": "r²SCAN+rVV10", "starting_structure": "a calculated one from the Alexandria database"}, "values": {"conductivity_W_per_m_K": null}, "ground_state": {"method": "r²SCAN+rVV10", "program": "dft", "energy_above_hull_meV_per_atom": 4, "magnetic_order": "none"}, "notes_on_the_results": {"notes": ["The conductivity isn't settled, since in displacements as large as thermal motion's at 600 K the cubic forces are 34.3% of the harmonic ones, and we trust force constants of the lattice at rest only up to 30%. Its phonons' widths are on average 4.1% of their frequencies. The fitted force constants give no imaginary phonon.", "The solution itself came to 2.25 W/(m K), as a mean over directions. That and the figures below may be far off, and count as no values. In our tests, crystals that were too anharmonic mostly came out at 0.4 to 0.9 times their measured conductivities, but CuI at 4 times. The force constants were fitted to the forces in 150 randomly displaced supercells, with Born charges found by perturbation theory with r²SCAN.", "By direction, the solution came to 2.35 W/(m K) in the plane of a and b, and 2.03 along c.", "The heat capacity is 1.20 MJ/(m³ K). In displacements as large as classical thermal motion's, the cubic forces are 34% of the harmonic ones. The strongest bonds set that figure, which says little of a loosely held atom. Over all the modes, most of which carry little heat, the phonons' widths are on average 4.1% of their frequencies, and would be 1.7% without four-phonon scattering. Four-phonon collisions make 38% of the scattering of those that carry the heat.", "Half of the heat is carried by phonons below 26 cm⁻¹, and nine tenths below 65, in a spectrum that reaches 276 and whose widest gap runs from 158 to 235. Half is carried by free paths of over 40 nm, in modes that hold 1.1% of the heat capacity. Half is carried by phonons that are faster than 1.5 km/s, and half by those that live longer than 21 ps. These medians follow whichever modes still carry the heat, so more scattering can raise them.", "By frequency, in steps of 10 cm⁻¹ from zero, the shares of the heat are 11, 24, 20, 12, 10, 10, 5, 2 and 2%, with 4% above 90. By branch, counted from the lowest at each wavevector, the first 6 carry 23, 30, 21, 10, 14 and 1%, and the other 6 together 1%.", "These are the 8 modes with the largest shares of the heat on this mesh of 3,971 wavevectors, each with its number of equivalent wavevectors, its frequency, speed and lifetime, and their joint share: branch 3 at q = (1/19, 0, 0), ×6, 15 cm⁻¹, 3.4 km/s, 100 ps, 4.7%; branch 2 at q = (1/19, 0, 0), ×6, 7 cm⁻¹, 1.7 km/s, 310 ps, 3.4%; branch 1 at q = (1/19, 0, 0), ×6, 7 cm⁻¹, 1.5 km/s, 340 ps, 3.0%; branch 3 at q = (0, 1/19, 1/11), ×6, 21 cm⁻¹, 3.3 km/s, 68 ps, 2.5%; branch 2 at q = (0, 1/19, 1/11), ×6, 10 cm⁻¹, 1.9 km/s, 190 ps, 2.3%; branch 2 at q = (1/19, 0, 1/11), ×6, 11 cm⁻¹, 1.9 km/s, 170 ps, 2.0%; branch 3 at q = (1/19, 0, 1/11), ×6, 20 cm⁻¹, 3.2 km/s, 57 ps, 2.0%; branch 3 at q = (0, 0, 1/11), ×2, 15 cm⁻¹, 3.8 km/s, 82 ps, 1.5%. The modes nearest Γ also stand for the longer waves that the mesh misses, so their shares, and those of the lowest frequencies, depend on the mesh. The four-phonon rates are sampled at random, so the lifetime and share of a mode that is scattered mostly that way can be far off.", "It would be 75% higher without four-phonon scattering, 1% higher with one isotope of each element, and 1% lower by relaxation times, which treat every collision as resisting the flow. Tunnelling between modes gives 3% of it, or 0.07 W/(m K), which is left out of the shares of the heat above. Our own correction for the longest sound waves, which phono3py's mesh samples poorly, gives 10% of the conductivity. In grains of 100 nm, whose walls scatter every phonon, it is 1.42 W/(m K), or 63% as much. Of the heat in those grains, tunnelling aside, half is carried below 39 cm⁻¹ and nine tenths below 77, and the lowest three branches carry 62%. With the bulk crystal's tunnelling, the conductivity within such a grain is 1.55 W/(m K) along a, 1.55 along b and 1.17 along c. Tunnelling isn't calculated again for the mean values without four-phonon scattering, with one isotope of each element and in grains, but is held at 0.07 W/(m K).", "By the fitted force constants, the lowest optical mode at Γ is 33 cm⁻¹, moving the atoms mostly perpendicular to c, with 69% of its kinetic energy on Te (51% on Te2 and 18% on Te1) and 21% on Cd; and the lowest mode of the waves that double the cell, at A, is 24 cm⁻¹, moving the atoms mostly perpendicular to c, with 50% of its kinetic energy on Te (50% on Te1) and 50% on Cd. Under 40 cm⁻¹ the fit can be off by tens of cm⁻¹, and can hide a weak instability.", "At 600 K its phonons are strongly damped. Heat then also shifts their frequencies, which is left out, and can change the value by a third or more.", "A separate calculation of its harmonic spectrum, by frozen waves, found no imaginary mode at its own wavevectors."]}, "run_times": {"this_property": ["Drawing of randomly displaced supercells: 1 s on 4 vCPUs (Intel Xeon).", "r²SCAN+rVV10 single point, 64 runs: from 8 s (28 atoms, 2×2×2 k-mesh) to 22 s (32 atoms, 2×2×2 k-mesh) on 16 vCPUs (AMD EPYC), summing to 14 min.", "r²SCAN+rVV10 single point, 90 runs: from 10 s (16 atoms, 2×2×2 k-mesh) to 28 s (32 atoms, 4 k-points) on 4 vCPUs (AMD EPYC), summing to 28 min.", "r²SCAN DFPT permittivity and Born charges with their ground state (4 atoms, 144 k-points, further k-points of its own for the field's response): 47 s on 4 vCPUs (AMD EPYC).", "phono3py and FourPhonon, phonon Boltzmann transport with three-phonon scattering and randomly sampled four-phonon processes, after a fit of force constants to given forces (4 atoms, 3,971 three-phonon q-points): 3.3 min on 16 vCPUs (Intel Xeon).", "Together these used 6.5 vCPU-hours."]}}